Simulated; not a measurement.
{"formula": "Zn2SnSiP4", "space_group": "I-4", "property": "point defect", "of": {"defect": "Sb on Sn's site"}, "method": {"name": "DD-RSH-CAM supercell at one k-point, with the atoms held where r²SCAN left them after a search in PBEsol, and corrected for its size", "program": "Our DFT code for the hybrid's energies, with VASP 6.6.1 for the search and the defect's orbitals, our DFT code for the band gap and the permittivities, and pydefect 0.10.1 for the correction", "known_error": "Seventeen donors' levels were 0.19 eV from measured ones on average, but the six deeper than 0.1 eV were 0.4 off and the worst 1.7. Those checks against measurement, and any on this hybrid's levels in the notes, took its energies from VASP, and weren't repeated with our DFT code's, which are used here."}, "notes": ["Charges from +1 to −1 were calculated, in a supercell of 48 atoms whose images lie 10.3 Å apart. There, at one mean-value k-point, away from Γ, VASP relaxed eleven defect structures with PBEsol, and then, with r²SCAN, the best at each charge that the defect held. A relaxation stops, often at its first step in the second functional, once it is predicted to gain under 4 meV more in the first or 8 meV in the second, and that gain is counted. One that runs out of steps may have up to 50 meV left. The size correction (after Kumagai and Oba) uses a static permittivity of 12.1.", "Only the nearest neighbours are listed, so longer bonds may be left out.", "The remaining notes are on the crystal's structure and ground state.", "The gap in r²SCAN is typically 20 to 30% too narrow, by our tests."], "values": {"host_band_gap_eV": 2.03, "stable_charges": [1, 0, -1], "transition_levels": [{"charges": "+1/0", "above_valence_band_eV": 1.61, "below_conduction_band_eV": 0.43}, {"charges": "0/-1", "above_valence_band_eV": 1.85, "below_conduction_band_eV": 0.18}]}, "structure": {"cell": {"a": 5.512, "c": 10.9}, "sites": [["Zn", "2a", 0, 0, 0], ["Zn", "2c", 0, 0.5, 0.25], ["Sn", "2b", 0, 0, 0.5], ["Si", "2d", 0, 0.5, 0.75], ["P", "8g", 0.2284, 0.2482, 0.8667]], "relaxed_in": "r²SCAN", "starting_structure": "a calculated one from the Open Quantum Materials Database"}, "ground_state": {"method": "r²SCAN", "program": "our DFT code", "energy_above_hull_meV_per_atom": 9, "magnetic_order": "none"}, "notes_on_the_results": {"notes": ["VASP then ran DD-RSH-CAM on three of the defect's structures and on the perfect cell, with the atoms held. Those are the states that were stable in r²SCAN or might become so, and the hybrid hasn't tested any other charge. The valence-band top is the perfect cell's highest level, moved by r²SCAN's step from its k-point to the true top, and the gap of 2.0 eV is DD-RSH-CAM's by our DFT code. These values leave out spin–orbit coupling, which narrows the ground state's gap by 0.02 eV. DD-RSH-CAM's share of exact exchange falls from 100% at short range to 10% at long range, which is the inverse of the crystal's electronic permittivity, and is half way between at 0.4 Å. Our DFT code then ran each of VASP's DD-RSH-CAM supercells again, with its own PAW files, starting from VASP's spins, and sought no other spin. The hybrid's energies and forces, the potentials for its size corrections and the perfect cell's levels are all our DFT code's. VASP's runs give only the shapes and heights of the defect's orbitals, which decide whether a state counts, and the atoms' shares of the spin.", "As the Fermi level rises through the gap, the defect's charge goes from +1 to 0, then −1. (+1/0) lies 1.61 eV above the valence-band top and 0.43 eV below the conduction-band bottom. (0/−1) lies 1.85 eV above the valence-band top and 0.18 eV below the conduction-band bottom.", "Counting from the valence-band top, the study from r²SCAN's energies, in HSE06's gap of 1.9 eV, has (+1/0) at 1.40 eV; (0/−1) at 1.77 eV. That puts (+1/0) 0.54 eV and (0/−1) 0.17 eV below HSE06's conduction-band bottom.", "At a charge of +1, it has 4 P at 2.51 Å, where Sn had 4 P at 2.51 Å. At a charge of 0, with one unpaired electron and 75% of the atoms' spin on three P and one Sb, it has 4 P at 2.56 to 2.60 Å, where Sn had 4 P at 2.51 Å. At a charge of −1, it has 4 P at 2.62 to 2.71 Å, where Sn had 4 P at 2.51 Å, and lies 0.3 Å off the site."]}, "run_times": {"this_property": ["Our DFT code, r²SCAN DFPT permittivity and Born charges with their ground state (8 atoms, 5×5×5 k-mesh, further k-points of its own for the field's response): 38 s on 4 vCPUs (AMD EPYC 9R45).", "Our DFT code, RPA@r²SCAN dielectric matrix at one q-point with its ground state (8 atoms, 4 k-points, 691 empty bands, 150 eV screening cutoff): 9 s on 16 vCPUs (AMD EPYC).", "Our DFT code, DD-RSH-CAM single point (8 atoms, 5×5×5 k-mesh): 33 s on 16 vCPUs (AMD EPYC).", "Our DFT code, DD-RSH-CAM's screened stand-in single point with band energies (8 atoms, 5×5×5 k-mesh, bands at 6 k-points): 66 s on 16 vCPUs (AMD EPYC).", "Our DFT code, r²SCAN single point (8 atoms, 4×4×4 k-mesh): 6 s on 4 vCPUs (Intel Xeon 6975P-C).", "Our DFT code, HSE06 single point with band energies (8 atoms, 5×5×5 k-mesh, bands at 6 k-points): 51 s on 16 vCPUs (AMD EPYC).", "Our DFT code, r²SCAN single point with band energies (8 atoms, 128 k-points, bands at 4 k-points): 5 s on 4 vCPUs (Intel Xeon 6975P-C).", "Our DFT code, r²SCAN DFPT Γ-point phonons, permittivity and Born charges with their ground state (8 atoms, 5×5×5 k-mesh, further k-points of its own for the field's response): 18 s on 16 vCPUs (AMD EPYC).", "pydefect, finite-size charge corrections, 18 runs: 2 to 3 s each on 4 vCPUs, summing to 40 s.", "Our DFT code, DD-RSH-CAM single point of a supercell, 4 runs (48 atoms, 1 k-point): from 1.7 min to 3.7 min (spin-polarised) on 4 vCPUs (Intel Xeon), summing to 9.3 min.", "Its runs, timed or not, include those on the perfect crystal, and the semilocal search for the defect's structures."]}}